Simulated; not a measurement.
{"subject": "Diffusion of O along the Σ5 (210)[001] symmetric tilt boundary of Al (fcc)", "series": ["Solutes and the host's own atoms diffusing along the Σ5 (210)[001] symmetric tilt boundary of Al (fcc), in which the moving element changes", "Diffusion of O along grain boundaries of Al (fcc), in which the boundary changes", "Diffusion of O along the Σ5 (210)[001] symmetric tilt boundary of metals, in which the host changes"], "method": "Plane-wave PAW r²SCAN, at a cutoff of 540 eV, with no spin–orbit coupling, zero-point energy, tunnelling or entropy. The periodic cell has 160 sites and one defect, 8.9 Å from its images. Its size is fixed, as are the atoms at its second boundary, 14.8 Å away. The perfect crystal's cell has 108 sites, and meshes that are about as dense. A learned potential proposed the defect's forms and the hops between them, some of several atoms at once, within about 4.5 Å of the boundary. An optimiser of ours then relaxed on r²SCAN's forces the forms that might be lowest, and the forms and saddles of the lowest routes, aiming at 0.03 eV/Å, on 4 k-points and with a Gaussian smearing of 0.25 eV. Those runs had no spin. Hops in which atoms pass from site to site in a ring round the cell were left out. Each relaxed hop was traced from end to end, in steps that move no atom by more than about 1 Å, so a short one may have no points but its ends and its top. No frequencies were calculated. Each energy is a single point on 21 k-points, with a search for lower electronic states, extrapolated from a smearing of 0.15 eV. There the program solves a few k-points and interpolates to the rest, and the search's trials take a coarser mesh. The other methods are such single points on r²SCAN's deciding structures, on 21 k-points, scaled to their own volume of Al: PBEsol (510 eV, lengths × 1.0048) and RPBE (510 eV, lengths × 1.0177). Lengths, charges and moments are r²SCAN's. A route is a chain of hops that carries O on without end, at least partly along the named direction, and its migration barrier is its highest point over that defect's lowest form. Each activation energy counts from the lowest state in its own cell, so where the boundary binds the mover it can have a higher one than the crystal and still carry more. An activation energy adds the cost of forming that defect from the lowest state of O in the same cell, with the host's atoms taken from or given to the perfect crystal. O was made to travel only as an interstitial.", "known_errors": "In random cases without a gap, a second search, twice as hard and on another potential, changed the easiest direction's value by 0.03 eV on average (2% of the mean value), and by over 0.1 eV in 4 of 32, and the other direction's by 0.02 eV on average (1% of the mean value), and by over 0.1 eV in 3 of 32. In tests, mostly of metals' grain boundaries, a new search in a cell of about twice the area changed the easiest direction's value by 0.15 eV on average (8% of the mean value), and by over 0.1 eV in 7 of 12, and the other direction's by 0.13 eV on average (6% of the mean value), and by over 0.1 eV in 3 of 11. One ordered boundary or interface at 0 K isn't a real one, which is more disordered and has many routes.", "lab_check": "This sort missed its lab check, of activation energies in metals. Differences between guests in one metal were off by 0.41 eV, or 148% of their measured size. Differences between metals' self-diffusion were off by 0.50 eV, or 54% of their measured size. Most guests' measurements are of the triple product, which includes segregation, and were compared with the route's top over the guest in the perfect crystal. The median of three of our higher-energy boundaries stood for a polycrystal. Each was taken in its easiest direction, though a real polycrystal needs the harder ones too.", "clean_boundary": {"method": "r²SCAN", "crystal": "fcc", "sigma": 5, "disorientation_deg": 36.87, "energy_J_m2": 0.65, "excess_volume_A": 0.49, "work_of_separation_J_m2": 1.67, "roomiest_hole_radius_A": 2.34, "roomiest_hole_radius_in_the_bulk_A": 2.0, "repeat_in_coincidence_cells": 1, "found_by": "A search of 1,592 trials on interatomic potentials, ranked by the learned PET-MAD, varied the grains' slide, the boundary's number of atoms and its repeat, at the crystal's composition. r²SCAN relaxed the lowest candidates, and this is the lowest of those that ended soundly, or the simplest that ties with it."}, "in_the_perfect_crystal": [{"defect": "O on a site", "searched": {"PET-MAD": {"starts": 5, "forms": 1}, "r²SCAN": {"forms": 1}}, "forms": [{"form": "A", "O": {"neighbours_A": {"Al": [1.79, 1.8, 1.8]}, "next_atom_beyond_those_A": 3.31, "Voronoi_volume_A3": 13.9, "from_the_nearest_Al_site_A": 1.72}, "over_the_lowest_form_eV": {"r²SCAN": 0.0}}], "lowest_form_over_the_lowest_state_of_O_here_eV": {"r²SCAN": 0.62, "PBEsol": 0.69, "RPBE": 0.5}}, {"defect": "O as an interstitial", "searched": {"PET-MAD": {"starts": 19, "forms": 1, "paths": 5}, "r²SCAN": {"forms": 1, "paths": 1}}, "forms": [{"form": "A", "O": {"neighbours_A": {"Al": [1.86, 1.86, 1.86, 1.87]}, "next_atom_beyond_those_A": 3.32, "Voronoi_volume_A3": 10.1}, "over_the_lowest_form_eV": {"r²SCAN": 0.0}}], "lowest_form_over_the_lowest_state_of_O_here_eV": {"r²SCAN": 0.0, "PBEsol": 0.0, "RPBE": 0.0}, "main_hops": [{"hop": 1, "between_forms": ["A", "A"], "atoms_that_move_A": [["O", 2.0]], "O_at_the_top": {"neighbours_A": {"Al": [1.8, 1.8, 2.08, 2.08]}, "next_atom_beyond_those_A": 2.84, "Voronoi_volume_A3": 9.9}, "top_over_its_two_ends_eV": {"r²SCAN": [1.24, 1.24]}, "top_over_the_lowest_form_eV": {"r²SCAN": 1.24}}], "lowest_route_in_any_direction": {"hops_in_a_repeat": 2, "repeat_A": 2.83, "highest_hop": 1, "migration_barrier_eV": {"r²SCAN": 1.24, "PBEsol": 1.04, "RPBE": 1.01}}}], "at_the_boundary": [{"defect": "O on a site", "searched": {"PET-MAD": {"starts": 21, "forms": 7}, "r²SCAN": {"forms": 2}}, "forms": [{"form": "A", "O": {"height_A": 2.31, "neighbours_A": {"Al": [1.79, 1.81, 1.81]}, "next_atom_beyond_those_A": 3.28, "Voronoi_volume_A3": 13.8, "from_the_nearest_Al_site_A": 1.61}, "host_atoms_well_off_their_sites": 1, "over_the_lowest_form_eV": {"r²SCAN": 0.0}}], "lowest_form_over_the_lowest_state_of_O_here_eV": {"r²SCAN": 0.28, "PBEsol": 0.3, "RPBE": 0.2}}, {"defect": "O as an interstitial", "searched": {"PET-MAD": {"starts": 61, "forms": 13, "paths": 709}, "r²SCAN": {"forms": 14, "paths": 20, "further_tops_looked_at": 48}}, "forms": [{"form": "A", "O": {"height_A": 1.33, "neighbours_A": {"Al": [1.88, 1.89, 1.89, 1.93]}, "next_atom_beyond_those_A": 3.28, "Voronoi_volume_A3": 11.0}, "over_the_lowest_form_eV": {"r²SCAN": 0.0}}, {"form": "B", "O": {"height_A": 0.0, "neighbours_A": {"Al": [1.81, 1.81, 1.83]}, "next_atom_beyond_those_A": 3.06, "Voronoi_volume_A3": 13.5}, "over_the_lowest_form_eV": {"r²SCAN": 0.2}}, {"form": "C", "O": {"height_A": 0.68, "neighbours_A": {"Al": [1.81, 1.82, 1.83]}, "next_atom_beyond_those_A": 2.86, "Voronoi_volume_A3": 12.7}, "over_the_lowest_form_eV": {"r²SCAN": 0.25}}, {"form": "D", "O": {"height_A": 0.0, "neighbours_A": {"Al": [1.79, 1.79, 1.8]}, "next_atom_beyond_those_A": 3.1, "Voronoi_volume_A3": 12.8}, "over_the_lowest_form_eV": {"r²SCAN": 0.31}}], "lowest_form_over_the_lowest_state_of_O_here_eV": {"r²SCAN": 0.0, "PBEsol": 0.0, "RPBE": 0.0}, "main_hops": [{"hop": 1, "between_forms": ["C", "B"], "atoms_that_move_A": [["O", 1.2]], "O_at_the_top": {"height_A": 0.29, "neighbours_A": {"Al": [1.9, 1.9, 1.96, 2.04]}, "next_atom_beyond_those_A": 2.96, "Voronoi_volume_A3": 12.0}, "top": "A saddle that converged only to 0.20 eV/Å.", "top_over_its_two_ends_eV": {"r²SCAN": [0.1, 0.15]}, "top_over_the_lowest_form_eV": {"r²SCAN": 0.35}}, {"hop": 2, "between_forms": ["A", "D"], "atoms_that_move_A": [["O", 1.55]], "O_at_the_top": {"height_A": 0.51, "neighbours_A": {"Al": [1.84, 1.85, 1.98, 2.2]}, "next_atom_beyond_those_A": 2.93, "Voronoi_volume_A3": 11.8}, "top_over_its_two_ends_eV": {"r²SCAN": [0.64, 0.33]}, "top_over_the_lowest_form_eV": {"r²SCAN": 0.64}}, {"hop": 3, "between_forms": ["C", "A"], "atoms_that_move_A": [["O", 1.63]], "O_at_the_top": {"height_A": 1.3, "neighbours_A": {"Al": [1.81, 1.83, 2.01, 2.23]}, "next_atom_beyond_those_A": 2.9, "Voronoi_volume_A3": 11.3}, "top_over_its_two_ends_eV": {"r²SCAN": [0.46, 0.71]}, "top_over_the_lowest_form_eV": {"r²SCAN": 0.71}}, {"hop": 4, "between_forms": ["D", "D"], "atoms_that_move_A": [["O", 1.88]], "O_at_the_top": {"height_A": 0.01, "neighbours_A": {"Al": [1.81, 1.81, 2.09, 2.1]}, "next_atom_beyond_those_A": 2.9, "Voronoi_volume_A3": 10.9}, "top_over_its_two_ends_eV": {"r²SCAN": [0.46, 0.46]}, "top_over_the_lowest_form_eV": {"r²SCAN": 0.77}}, {"hop": 5, "between_forms": ["D", "B"], "atoms_that_move_A": [["O", 1.99]], "O_at_the_top": {"height_A": 0.35, "neighbours_A": {"Al": [1.8, 1.84, 1.92]}, "next_atom_beyond_those_A": 2.39, "Voronoi_volume_A3": 11.6}, "top_over_its_two_ends_eV": {"r²SCAN": [0.53, 0.65]}, "top_over_the_lowest_form_eV": {"r²SCAN": 0.84}}], "lowest_route_along_[001]": {"hops_in_a_repeat": 7, "repeat_A": {"[001]": 4.0, "[1-20]": 0.0}, "highest_hop": 4, "migration_barrier_eV": {"r²SCAN": 0.77, "PBEsol": 0.65, "RPBE": 0.63}}, "lowest_route_along_[1-20]": {"hops_in_a_repeat": 4, "repeat_A": {"[001]": 2.0, "[1-20]": 4.47}, "highest_hop": 5, "migration_barrier_eV": {"r²SCAN": 0.84, "PBEsol": 0.65, "RPBE": 0.63}}}], "result": {"in the perfect crystal": {"carried_in_r²SCAN_by": "O as an interstitial", "activation_energy_eV": {"r²SCAN": 1.24, "PBEsol": 1.04, "RPBE": 1.01}}, "along [001]": {"carried_in_r²SCAN_by": "O as an interstitial", "activation_energy_eV": {"r²SCAN": 0.77, "PBEsol": 0.65, "RPBE": 0.63}}, "along [1-20]": {"carried_in_r²SCAN_by": "O as an interstitial", "activation_energy_eV": {"r²SCAN": 0.84, "PBEsol": 0.65, "RPBE": 0.63}}, "segregation_energy_eV_negative_if_bound": {"r²SCAN": -0.22, "PBEsol": -0.11, "RPBE": -0.13}, "easiest_top_over_the_lowest_state_in_the_perfect_crystal_eV": {"r²SCAN": 0.55, "PBEsol": 0.54, "RPBE": 0.5}, "easiest_direction_less_the_perfect_crystal_eV": {"r²SCAN": -0.47, "PBEsol": -0.39, "RPBE": -0.38}, "agreement": "The methods agree on the sign. In r²SCAN, PBEsol and RPBE the activation energy is lower along the boundary. They span 0.09 eV, or 19% of the largest.", "with_the_segregation_energy_counted": {"about": "That difference plus the segregation energy is the change in the activation energy of the flux of O, while it's dilute and in equilibrium with the perfect crystal. A strongly bound one soon fills its sites, and then gains less.", "easiest_direction_less_the_perfect_crystal_eV": {"r²SCAN": -0.69, "PBEsol": -0.5, "RPBE": -0.51}, "agreement": "The methods agree on the sign. In r²SCAN, PBEsol and RPBE that flux has a lower activation energy along the boundary. They span 0.19 eV, or 28% of the largest."}, "log10_rates": {"about": "The common logarithm of (kT/h) exp(−E/kT), per second, with that activation energy as E. The prefactor is assumed, and entropies and correlation are left out, so it may be off by a few powers of ten.", "at_100_C": {"easiest direction": {"r²SCAN": 2.5, "PBEsol": 4.1, "RPBE": 4.4, "spread": 1.9}, "perfect crystal": {"r²SCAN": -3.9, "PBEsol": -1.2, "RPBE": -0.8, "spread": 3.1}}, "at_400_C": {"easiest direction": {"r²SCAN": 7.4, "PBEsol": 8.3, "RPBE": 8.4, "spread": 1.0}, "perfect crystal": {"r²SCAN": 3.9, "PBEsol": 5.4, "RPBE": 5.6, "spread": 1.7}}}}, "structures": {"of": "O as an interstitial, at the boundary, relaxed in r²SCAN", "cell_A": [[9.9866, 4.4662, 0.0], [0.0, 8.9323, 0.0], [0.0, 0.0, 29.5646]], "boundary_at_z_A": 14.78, "symbols": "Al Al Al Al Al Al Al Al Al Al Al Al Al Al Al Al Al Al Al Al Al Al Al Al Al Al Al Al Al Al Al Al Al Al Al Al Al Al Al Al Al Al Al Al Al Al Al Al Al Al Al Al Al Al Al Al Al Al Al Al Al Al Al Al Al Al Al Al Al Al Al Al Al Al Al Al Al Al Al Al Al Al Al Al Al Al Al Al Al Al Al Al Al Al Al Al Al Al Al Al Al Al Al Al Al Al Al Al Al Al Al Al Al Al Al Al Al Al Al Al Al Al Al Al Al Al Al Al Al Al Al Al Al Al Al Al Al Al Al Al Al Al Al Al Al Al Al Al Al Al Al Al Al Al Al Al Al Al Al Al O", "lowest_form_A": [[2.0, 0.94, 0.0], [2.0, 3.58, 1.27], [0.0, 1.78, 1.97], [0.0, 1.78, 27.6], [2.0, 3.58, 28.3], [4.0, 5.4, 0.0], [4.0, 8.05, 1.27], [2.0, 6.25, 1.97], [2.0, 6.25, 27.6], [4.0, 8.05, 28.3], [7.99, 5.4, 0.0], [7.99, 8.05, 1.27], [5.99, 6.25, 1.97], [5.99, 6.25, 27.6], [7.99, 8.05, 28.3], [5.99, 9.87, 0.0], [5.99, 12.52, 1.27], [4.0, 10.72, 1.97], [4.0, 10.72, 27.6], [5.99, 12.52, 28.3], [9.99, 9.87, 0.0], [9.99, 12.52, 1.27], [7.99, 10.72, 1.97], [7.99, 10.72, 27.6], [9.99, 12.52, 28.3], [2.0, 0.02, 2.9], [2.0, 2.66, 3.84], [0.0, 0.89, 4.7], [0.01, 3.57, 5.59], [2.0, 1.76, 6.49], [0.01, -0.03, 7.39], [0.01, 2.65, 8.28], [2.02, 0.85, 9.17], [2.02, 3.53, 10.06], [0.02, 1.75, 10.94], [0.06, 4.41, 11.87], [2.06, 2.63, 12.8], [0.05, 0.76, 13.5], [0.24, 3.42, 14.85], [-0.02, 0.91, 16.05], [2.03, 2.67, 16.83], [-0.03, 4.46, 17.67], [-0.02, 1.82, 18.64], [1.98, 3.58, 19.51], [1.98, 0.9, 20.39], [-0.01, 2.69, 21.29], [-0.01, 0.01, 22.18], [1.99, 1.79, 23.08], [-0.01, 3.58, 23.98], [-0.01, 0.9, 24.87], [1.99, 2.67, 25.73], [1.99, 0.02, 26.66], [4.0, 4.48, 2.9], [4.0, 7.13, 3.84], [2.0, 5.35, 4.69], [2.0, 8.03, 5.59], [4.01, 6.23, 6.48], [2.01, 4.44, 7.38], [2.01, 7.12, 8.27], [4.01, 5.31, 9.16], [4.02, 7.99, 10.06], [2.02, 6.22, 10.91], [2.02, 8.85, 11.85], [4.0, 7.12, 12.79], [2.08, 5.32, 13.51], [2.01, 7.97, 14.8], [1.98, 5.35, 16.06], [3.98, 7.15, 16.78], [1.98, 8.91, 17.7], [1.97, 6.27, 18.64], [3.97, 8.04, 19.51], [3.98, 5.36, 20.4], [1.98, 7.15, 21.29], [1.99, 4.47, 22.19], [3.99, 6.26, 23.08], [1.99, 8.05, 23.98], [1.99, 5.37, 24.87], [4.0, 7.14, 25.73], [3.99, 4.49, 26.66], [7.99, 4.48, 2.9], [7.99, 7.13, 3.84], [6.0, 5.35, 4.7], [6.0, 8.03, 5.59], [8.0, 6.23, 6.5], [6.0, 4.44, 7.38], [6.01, 7.12, 8.28], [8.0, 5.31, 9.18], [8.02, 7.98, 10.09], [5.98, 6.21, 10.91], [5.99, 8.88, 11.87], [7.92, 7.04, 12.76], [5.98, 5.33, 13.52], [5.94, 7.99, 14.79], [5.97, 5.37, 16.07], [7.98, 7.18, 16.75], [5.95, 8.92, 17.74], [5.98, 6.28, 18.64], [7.98, 8.05, 19.5], [7.98, 5.36, 20.39], [5.98, 7.16, 21.29], [5.98, 4.47, 22.19], [7.98, 6.26, 23.08], [5.98, 8.05, 23.98], [5.98, 5.37, 24.87], [7.98, 7.14, 25.73], [7.99, 4.49, 26.67], [6.0, 8.95, 2.9], [6.0, 11.59, 3.84], [4.0, 9.82, 4.69], [4.0, 12.49, 5.59], [6.0, 10.69, 6.49], [4.01, 8.91, 7.39], [4.01, 11.58, 8.28], [6.02, 9.78, 9.18], [6.01, 12.45, 10.06], [4.01, 10.68, 10.93], [4.01, 13.34, 11.84], [5.95, 11.61, 12.8], [4.0, 9.77, 13.52], [4.0, 12.43, 14.81], [3.99, 9.81, 16.07], [5.95, 11.65, 16.8], [3.98, 13.4, 17.72], [3.99, 10.74, 18.66], [5.98, 12.51, 19.51], [5.99, 9.83, 20.4], [3.98, 11.62, 21.29], [3.98, 8.94, 22.19], [5.98, 10.72, 23.08], [3.98, 12.52, 23.98], [3.99, 9.84, 24.87], [5.99, 11.6, 25.73], [5.99, 8.95, 26.66], [9.99, 8.95, 2.9], [9.99, 11.6, 3.84], [7.99, 9.82, 4.7], [8.0, 12.5, 5.59], [9.99, 10.69, 6.49], [8.0, 8.91, 7.39], [8.01, 11.58, 8.28], [10.01, 9.78, 9.17], [10.0, 12.46, 10.08], [8.01, 10.67, 10.96], [7.99, 13.32, 11.88], [9.99, 11.56, 12.81], [7.88, 9.86, 13.57], [7.97, 12.45, 14.79], [7.89, 9.88, 16.13], [9.97, 11.62, 16.76], [7.98, 13.4, 17.7], [7.98, 10.76, 18.66], [9.97, 12.52, 19.5], [9.98, 9.83, 20.39], [7.98, 11.63, 21.3], [7.98, 8.94, 22.19], [9.98, 10.72, 23.08], [7.98, 12.52, 23.98], [7.98, 9.83, 24.87], [9.98, 11.6, 25.72], [9.98, 8.95, 26.66], [-0.94, 3.91, 13.45]], "top_of_the_easiest_route_A": [[2.0, 0.94, 0.0], [2.0, 3.58, 1.27], [0.0, 1.78, 1.97], [0.0, 1.78, 27.6], [2.0, 3.58, 28.3], [4.0, 5.4, 0.0], [4.0, 8.05, 1.27], [2.0, 6.25, 1.97], [2.0, 6.25, 27.6], [4.0, 8.05, 28.3], [7.99, 5.4, 0.0], [7.99, 8.05, 1.27], [5.99, 6.25, 1.97], [5.99, 6.25, 27.6], [7.99, 8.05, 28.3], [5.99, 9.87, 0.0], [5.99, 12.52, 1.27], [4.0, 10.72, 1.97], [4.0, 10.72, 27.6], [5.99, 12.52, 28.3], [9.99, 9.87, 0.0], [9.99, 12.52, 1.27], [7.99, 10.72, 1.97], [7.99, 10.72, 27.6], [9.99, 12.52, 28.3], [2.0, 0.02, 2.89], [2.0, 2.66, 3.83], [-0.0, 0.89, 4.68], [-0.0, 3.57, 5.58], [2.0, 1.77, 6.47], [-0.0, -0.02, 7.36], [-0.0, 2.66, 8.25], [2.0, 0.85, 9.14], [2.0, 3.53, 9.98], [-0.02, 1.75, 10.88], [0.02, 4.41, 11.84], [2.0, 2.61, 12.58], [0.05, 0.89, 13.5], [0.18, 3.47, 14.78], [0.04, 0.91, 16.07], [2.0, 2.63, 17.0], [0.01, 4.44, 17.73], [-0.03, 1.77, 18.69], [2.0, 3.56, 19.59], [2.0, 0.86, 20.43], [-0.01, 2.67, 21.32], [-0.01, -0.01, 22.21], [1.99, 1.78, 23.1], [-0.01, 3.58, 24.0], [-0.01, 0.89, 24.88], [2.0, 2.66, 25.74], [2.0, 0.02, 26.68], [3.99, 4.49, 2.89], [4.0, 7.13, 3.83], [2.0, 5.36, 4.68], [2.0, 8.04, 5.56], [4.0, 6.24, 6.47], [2.0, 4.45, 7.35], [2.0, 7.13, 8.22], [4.01, 5.32, 9.15], [4.01, 8.01, 10.04], [2.0, 6.24, 10.8], [2.0, 8.85, 11.82], [4.06, 7.16, 12.79], [2.0, 5.58, 13.34], [2.0, 8.05, 14.79], [1.99, 5.59, 16.23], [4.05, 7.18, 16.8], [2.0, 8.87, 17.75], [2.0, 6.26, 18.76], [4.01, 8.02, 19.53], [4.01, 5.34, 20.42], [1.99, 7.14, 21.35], [2.0, 4.46, 22.22], [4.0, 6.24, 23.1], [1.99, 8.04, 24.0], [1.99, 5.36, 24.89], [3.99, 7.13, 25.73], [3.99, 4.48, 26.67], [7.99, 4.48, 2.89], [7.99, 7.13, 3.83], [5.99, 5.36, 4.68], [5.99, 8.04, 5.58], [7.99, 6.24, 6.47], [6.0, 4.44, 7.36], [6.0, 7.12, 8.27], [7.98, 5.33, 9.15], [7.99, 8.01, 10.06], [6.0, 6.23, 10.93], [6.01, 8.9, 11.87], [7.99, 7.1, 12.8], [5.96, 5.29, 13.52], [6.03, 7.98, 14.79], [5.95, 5.32, 16.06], [7.99, 7.13, 16.78], [6.0, 8.92, 17.7], [5.99, 6.26, 18.64], [7.98, 8.03, 19.51], [7.98, 5.34, 20.42], [5.99, 7.14, 21.3], [5.99, 4.45, 22.21], [7.98, 6.24, 23.1], [5.99, 8.04, 23.99], [5.99, 5.36, 24.88], [7.99, 7.13, 25.74], [7.99, 4.48, 26.67], [5.99, 8.95, 2.89], [5.99, 11.6, 3.83], [3.99, 9.82, 4.68], [4.0, 12.5, 5.58], [6.0, 10.7, 6.47], [4.0, 8.91, 7.36], [4.0, 11.58, 8.25], [6.01, 9.79, 9.15], [6.0, 12.47, 10.06], [4.02, 10.68, 10.88], [3.98, 13.34, 11.84], [6.0, 11.57, 12.8], [3.96, 9.82, 13.5], [3.83, 12.39, 14.79], [3.95, 9.84, 16.07], [5.99, 11.59, 16.77], [3.98, 13.37, 17.73], [4.02, 10.71, 18.69], [6.0, 12.5, 19.51], [6.0, 9.81, 20.42], [4.0, 11.6, 21.32], [4.0, 8.92, 22.21], [5.99, 10.71, 23.1], [3.99, 12.5, 23.99], [3.99, 9.82, 24.88], [5.99, 11.59, 25.74], [5.99, 8.95, 26.67], [9.99, 8.96, 2.89], [9.98, 11.6, 3.83], [7.98, 9.82, 4.69], [7.99, 12.5, 5.58], [9.98, 10.7, 6.47], [7.99, 8.91, 7.37], [7.99, 11.59, 8.27], [9.98, 9.79, 9.14], [9.98, 12.48, 10.04], [8.0, 10.7, 10.93], [7.98, 13.37, 11.87], [9.93, 11.63, 12.78], [8.04, 9.76, 13.51], [7.97, 12.46, 14.78], [8.02, 9.79, 16.06], [9.93, 11.65, 16.8], [7.97, 13.39, 17.71], [7.99, 10.72, 18.64], [9.97, 12.49, 19.53], [9.97, 9.8, 20.42], [7.98, 11.6, 21.3], [7.98, 8.92, 22.2], [9.98, 10.71, 23.1], [7.98, 12.51, 23.99], [7.98, 9.82, 24.88], [9.98, 11.6, 25.74], [9.98, 8.95, 26.67], [2.0, 4.5, 14.79]]}, "run_times": ["search for forms and paths on the learned potential PET-MAD, 21 runs (108 to 161 atoms): 2 to 3,136 s each on 8 vCPUs (AMD EPYC, Intel Xeon).", "search for forms and paths on the learned potential PET-MAD, 2 runs (161 atoms): 77 to 6,381 s each on 16 vCPUs (AMD EPYC, Intel Xeon).", "force constants on the learned potential PET-MAD, from which DFT's optimiser starts, 15 runs (160 to 161 atoms): 44 to 217 s each on 8 vCPUs (AMD EPYC, Intel Xeon).", "r²SCAN relaxations of forms, paths and saddles in the DFT code, 20 runs (160 to 161 atoms): 15 to 167 s each on one H100.", "r²SCAN single point, with a search for lower electronic states, in the DFT code, 10 runs (160 to 161 atoms): 22 to 29 s each on one H100.", "PBEsol stresses of the perfect crystal, for its lattice, in the DFT code (1 atoms): 4 s on 16 vCPUs (AMD EPYC).", "PBEsol single point, with a search for lower electronic states, in the DFT code, 5 runs (160 to 161 atoms): 18 to 20 s each on one H100.", "RPBE stresses of the perfect crystal, for its lattice, in the DFT code (1 atoms): 4 s on 16 vCPUs (AMD EPYC).", "RPBE single point, with a search for lower electronic states, in the DFT code, 5 runs (160 to 161 atoms): 18 to 25 s each on one H100.", "r²SCAN single point, with a search for lower electronic states, in the DFT code, 2 runs (108 to 160 atoms): 71 to 434 s each on 16 vCPUs (AMD EPYC, Intel Xeon 6975P-C).", "PBEsol single point, with a search for lower electronic states, in the DFT code (160 atoms): 157 s on 16 vCPUs (AMD EPYC).", "RPBE single point, with a search for lower electronic states, in the DFT code (160 atoms): 190 s on 16 vCPUs (AMD EPYC).", "r²SCAN relaxations of forms, paths and saddles in the DFT code, 3 runs (108 to 109 atoms): 75 to 111 s each on 8 vCPUs (AMD EPYC).", "PBEsol single point, with a search for lower electronic states, in the DFT code (108 atoms): 12 s on one H200.", "RPBE single point, with a search for lower electronic states, in the DFT code (108 atoms): 12 s on one H200.", "r²SCAN single point, with a search for lower electronic states, in the DFT code, 3 runs (108 to 109 atoms): 133 to 138 s each on 8 vCPUs (AMD EPYC).", "PBEsol single point, with a search for lower electronic states, in the DFT code, 3 runs (108 to 109 atoms): 65 to 68 s each on 8 vCPUs (AMD EPYC).", "RPBE single point, with a search for lower electronic states, in the DFT code, 3 runs (108 to 109 atoms): 69 to 82 s each on 8 vCPUs (AMD EPYC)."]}